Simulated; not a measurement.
{"formula": "HfW2O8", "space_group": "P2_13", "property": "point defect", "of": {"defect": "Nb on W's site", "site": ["W", "4a", 0.8509, 0.8509, 0.8509]}, "method": {"name": "HSE06 supercell at one k-point, with the atoms held where r²SCAN left them after a search in PBEsol, and corrected for its size", "program": "VASP 6.6.1, with our DFT code for the band gap and the permittivities, and pydefect 0.10.1 for the correction", "known_error": "Only two deep acceptors' levels were checked, which were 0.06 and 0.13 eV deeper than measured; it binds localised holes less deeply than our study in r²SCAN, by up to 2 eV in the widest gaps."}, "notes": ["Charges from +1 to −1 were calculated, in a supercell of 88 atoms whose images lie 13.0 Å apart. There, at one mean-value k-point, away from Γ, VASP relaxed twelve defect structures with PBEsol, and then, with r²SCAN, the best at each charge that the defect held. A relaxation stops, often at its first step in the second functional, once it is predicted to gain under 4 meV more in the first or 8 meV in the second, and that gain is counted. One that runs out of steps may have up to 50 meV left. The size correction (after Kumagai and Oba) uses a static permittivity of 10.3. Of two sites it is on the one that is lowest at a charge of −1, by 0.38 eV in PBEsol. Its other charges were started only there, and on another site its levels may differ.", "Where Nb has a partly filled d or f shell, its levels are less sure, since its structures and spins come from semilocal functionals, and a hybrid too can misplace such a shell.", "Only the nearest neighbours are listed, so longer bonds may be left out.", "In such a compound of W, HSE06's gap may be too wide as well as too narrow, and the levels' depths err with it.", "The remaining notes are on the crystal's structure and ground state.", "In a wide-gap oxide of Ti, V, Nb, Ta, Mo or W, the gap in r²SCAN is typically 0 to 15% below the measured edge of absorption, by our tests."], "caution": "Some of these results are doubtful; see the notes after them.", "structure": {"cell": {"a": 9.171}, "sites": [["Hf", "4a", 0.2515, 0.2515, 0.2515], ["W", "4a", 0.5913, 0.5913, 0.5913], ["W", "4a", 0.8509, 0.8509, 0.8509], ["O", "4a", 0.4834, 0.4834, 0.4834], ["O", "4a", 0.7418, 0.7418, 0.7418], ["O", "12b", 0.038, 0.8069, 0.8178], ["O", "12b", 0.0446, 0.3028, 0.188]], "relaxed_in": "r²SCAN", "starting_structure": "a calculated one from the Materials Project"}, "values": {"host_band_gap_eV": 5.44, "stable_charges": [0, -1], "further_charges_may_be_stable": true, "transition_levels": [{"charges": "0/-1", "above_valence_band_eV": 1.38, "below_conduction_band_eV": 4.05}]}, "ground_state": {"method": "r²SCAN", "program": "our DFT code", "energy_above_hull_meV_per_atom": 40, "magnetic_order": "none"}, "notes_on_the_results": {"notes": ["VASP then ran HSE06 on four of the defect's structures and on the perfect cell, with the atoms held. Those are the states that were stable in r²SCAN or might become so, with any other spin that lay lowest in PBEsol but that neither of the two could hold, and the hybrid hasn't tested any other charge. The valence-band top is the perfect cell's highest level, moved by r²SCAN's step from its k-point to the true top, and the gap of 5.4 eV is HSE06's by our DFT code. These values leave out spin–orbit coupling, which narrows the ground state's gap by 0.07 eV.", "As the Fermi level rises through the gap, the defect's charge goes from 0 to −1. (0/−1) lies 1.38 eV above the valence-band top and 4.05 eV below the conduction-band bottom. No positive state was found to be stable in the gap (but no starting structure put a second hole into the first one's distortion).", "Counting from the valence-band top, the study from r²SCAN's energies, in the same gap, has (0/−1) at 1.45 eV. That study's energy at a charge of 0 isn't plain r²SCAN's, whose self-interaction tends to spread a carrier. The trapped hole's energy is taken from its orbital, as calculated in the same structure without that carrier.", "At a charge of −1, it has 4 O at 1.81 to 1.88 Å, where W had 4 O at 1.73 to 1.79 Å. At a charge of 0, with one unpaired electron and 85% of the atoms' spin on two O, it has 4 O at 1.86 Å, where W had 4 O at 1.73 to 1.79 Å.", "In HSE06 some of the charge is in a band at a charge of +1, so that state is left out.", "At a charge of 0, HSE06 leaves a force of 0.9 eV/Å, net of any in the perfect cell, on an atom, so that state might gain up to some tenths of an eV by relaxing. With self-interaction taken out, the study in r²SCAN traps a hole 1.45 eV from the valence-band top, at a charge of 0. Methods can differ by half an eV or more on such a carrier, even on one structure.", "These further numbers aren't settled. A state at a charge of +1 isn't counted, since some of the charge is in a band. If it is counted, then by HSE06's own states, at +1, 0 and −1, (+1/0) lies 0.19 eV above the valence-band top. The energy of so spread a hole depends on the cell. At its one k-point, the perfect crystal's highest filled level lies 0.03 eV below the valence-band top, and the hole gains up to 0.08 eV by exchange with itself."]}, "run_times": {"this_property": ["Our DFT code, HSE06 single point with band energies (44 atoms, 2×2×2 k-mesh, bands at 1 k-point): 3.5 min on 16 vCPUs (AMD EPYC).", "Our DFT code, r²SCAN single point with band energies (44 atoms, 32 k-points, bands at 4 k-points): 16 s on 16 vCPUs (AMD EPYC).", "Our DFT code, r²SCAN DFPT Γ-point phonons, permittivity and Born charges with their ground state (44 atoms, 3×3×3 k-mesh, further k-points of its own for the field's response): 4.9 min on 16 vCPUs (AMD EPYC).", "pydefect, finite-size charge corrections, 17 runs: 1 to 3 s each on 4 vCPUs, summing to 36 s.", "Its runs, timed or not, include those on the perfect crystal, and the semilocal search for the defect's structures."]}}